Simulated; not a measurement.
{"formula": "La5SnSb4", "space_group": "I4/m", "property": "plasma frequency and Fermi velocity", "method": {"name": "r²SCAN+rVV10", "program": "The DFT code and BoltzTraP2 26.3.1", "known_error": "In our tests on 28 metals, its plasma frequencies missed the measured ones by 13% in the median and were mostly too high, most of all in the magnets Fe and FeSn, at 1.7 and 2.6 times the measured."}, "notes": ["BoltzTraP2 interpolated the bands from 282 irreducible k-points. The sums over the Fermi surface are at 300 K, without spin–orbit coupling. The plasma frequency is Drude's, unscreened. All electrons are taken to have one mean free path λ, which isn't calculated. Correlations that make electrons heavier are left out."], "structure": {"cell": {"a": 10.341, "c": 6.518}, "sites": [["La", "2a", 0, 0, 0], ["La", "8h", 0.1975, 0.3985, 0], ["Sn", "2b", 0, 0, 0.5], ["Sb", "8h", 0.0997, 0.7, 0]], "relaxed_in": "r²SCAN+rVV10", "starting_structure": "a calculated one from the Alexandria database"}, "values": {"plasma_frequency_eV": 2.39, "rms_fermi_velocity_1e5_m_per_s": 3.95, "resistivity_times_mean_free_path_1e-16_ohm_m2": 36.8, "lowest_plasma_frequency_eV": 2.08, "highest_plasma_frequency_eV": 2.91, "resistivity_times_mean_free_path_along_best_axis_1e-16_ohm_m2": 24.4, "resistivity_times_mean_free_path_along_worst_axis_1e-16_ohm_m2": 49.3}, "ground_state": {"method": "r²SCAN+rVV10", "program": "dft", "energy_above_hull_meV_per_atom": 62, "magnetic_order": "none"}, "notes_on_the_results": {"notes": ["The plasma frequency is 2.08 eV in the ab plane and 2.91 along c, with a root mean square of 2.39. On their own k-mesh, these sums have 0.49 states per eV and atom at the Fermi level.", "The resistivity times λ is 49.3 × 10⁻¹⁶ Ω m² in the ab plane and 24.4 along c, with a harmonic mean of 36.8."]}, "run_times": {"this_property": ["r²SCAN+rVV10 single point with band energies, 5 runs (10 atoms, 160 k-points): from 14 s (bands at 42 k-points) to 32 s (bands at 320 k-points) on 16 vCPUs (AMD EPYC), summing to 2.0 min.", "BoltzTraP2, band interpolation and Boltzmann transport, 3 runs (10 atoms, 5 bands): from 3 s (42 irreducible k-points) to 4 s (94 irreducible k-points) on 4 vCPUs (AMD EPYC), summing to 10 s.", "Together these used 32 vCPU-minutes."]}}